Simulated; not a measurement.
{"formula": "Ba2Ca2BiAsO", "space_group": "I4mm", "property": "band gap under pressure", "method": {"name": "r²SCAN+rVV10, from cells of slightly less and more volume with the shape and atoms relaxed, at 0 K", "program": "dft", "known_error": "In our tests of r²SCAN on nine mostly stiff crystals without moments, the gap's dE/d ln V was on average 1.0 eV from the measured one and its dE/dP 7 meV per GPa, though a soft crystal's error per GPa can be many times that."}, "notes": ["The remaining notes are on the crystal's structure and ground state.", "The ground state's two gaps alone don't show whether spin–orbit coupling has inverted the bands.", "Without spin–orbit coupling, the gap in r²SCAN+rVV10 of a compound of Pb, Bi or Po can be far wider than the real one, as it is in PbTe and Bi₂Te₃.", "With spin–orbit coupling a gap in r²SCAN+rVV10 is usually too narrow, unless the bands are inverted, so it needn't be nearer the real one than the gap without."], "caution": "Some of these results are doubtful; see the notes after them.", "structure": {"cell": {"a": 4.805, "c": 17.483}, "sites": [["Ba", "2a", 0, 0, 0], ["Ba", "2a", 0, 0, 0.3368], ["Ca", "4b", 0, 0.5, 0.1577], ["Bi", "2a", 0, 0, 0.7905], ["As", "2a", 0, 0, 0.5391], ["O", "2a", 0, 0, 0.1545]], "relaxed_in": "r²SCAN+rVV10", "starting_structure": "a calculated one from the Open Quantum Materials Database"}, "values": {"gap_slope_with_pressure_meV_per_GPa": -59.3, "gap_slope_with_log_volume_eV": 2.69, "least_direct_gap_slope_with_log_volume_eV": 2.69, "hydrostatic_bulk_modulus_GPa": 45.3}, "ground_state": {"method": "r²SCAN+rVV10", "program": "dft", "energy_above_hull_meV_per_atom": 13, "band_gap_eV": 0.64, "band_gap_with_spin_orbit_eV": 0.2, "magnetic_order": "none"}, "notes_on_the_results": {"notes": ["With 2% less and more volume (steps of 0.02 in ln V), and the shape and atoms relaxed, the pressure changes by +0.95 and −0.86 GPa, which is a bulk modulus of 45.3 GPa. Each 1% of volume changes a by 0.28% and c by 0.44%.", "The r²SCAN+rVV10 gap changes by −55 meV when squeezed and by +53 meV when stretched, so dE/d ln V is 2.69 eV and dE/dP is −59.3 meV per GPa.", "The gap stays direct, so the least direct gap has nearly the same slope.", "Spin–orbit coupling more than halves the gap in r²SCAN+rVV10, so these values, which leave it out, may be far off."]}, "run_times": {"this_property": ["r²SCAN+rVV10 relaxation in a fixed cell, 5 runs (7 atoms, 243 k-points): from 12 s (1 step) to 19 s (5 steps) on 16 vCPUs (AMD EPYC), summing to 78 s.", "r²SCAN+rVV10 single point with band energies, 3 runs (7 atoms, 147 k-points, bands at 27 k-points): 17 s each on 4 vCPUs (AMD EPYC), summing to 51 s.", "Together these used 24 vCPU-minutes."]}}